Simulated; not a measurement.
{"formula": "Ni2Pd3Cu", "space_group": "P4/mmm", "property": "Bader charges", "method": {"name": "r²SCAN, with Bader's analysis of the density", "program": "our DFT code", "known_error": "In our tests on over 100 crystals, our DFT code's and VASP's mean charges of an element differed by 0.01 e in the median, and by about 0.3 e at most, in perchlorates, where our DFT code's match a calculation with all the electrons."}, "notes": ["A Bader charge is not an oxidation state: in a salt it's usually smaller, and in an alloy it also counts how the atoms share the space.", "Our own script averages the atoms' charges, and gives any maximum of the density on a bond between two like atoms of a non-metal or metalloid to those atoms.", "Electrons between the atoms, as in an electride, count as an atom's unless the density has a maximum there.", "The remaining notes are on the crystal's structure and ground state.", "r²SCAN can give a metal moments that are too large, or that the real one lacks, and can choose the wrong order."], "caution": "The crystal's structure or ground state is in some doubt; see the notes after the results.", "structure": {"cell": {"a": 2.723, "c": 10.551}, "sites": [["Ni", "2g", 0, 0, 0.1666], ["Pd", "1c", 0.5, 0.5, 0], ["Pd", "2h", 0.5, 0.5, 0.3304], ["Cu", "1b", 0, 0, 0.5]], "relaxed_in": "r²SCAN", "starting_structure": "a calculated one from the Alexandria database"}, "values": {"mean_charges_e": {"Ni": 0.29, "Pd": -0.27, "Cu": 0.23}, "mean_basin_volumes_Å3": {"Ni": 10.8, "Pd": 15.2, "Cu": 11.1}}, "ground_state": {"method": "r²SCAN", "program": "our DFT code", "energy_above_hull_meV_per_atom": 43, "magnetic_order": "ferromagnetic", "kind_of_order_is_decided_in_this_method": false}, "notes_on_the_results": {"notes": ["The remaining notes are on the crystal's structure and ground state.", "The magnetic order is undecided, since the lowest states are too close to rank with confidence."]}, "run_times": {"this_property": ["Our DFT code, r²SCAN single point with Bader charges (6 atoms, 1,296 k-points, spin-polarised): 79 s on 4 vCPUs (AMD EPYC)."]}}